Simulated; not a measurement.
{"formula": "V4GaAl4", "space_group": "I4/mmm", "property": "orbital make-up of the electronic states", "method": {"name": "r²SCAN, with Löwdin's projections of the states", "program": "our DFT code", "known_error": "In our tests on 61 crystals, our DFT code and VASP agreed within 0.05 eV on a centre and 1 point on a share nine times in ten, but another choice of orbitals often changes a share by 10 to 60% of itself, and typically moves a centre by 0.1 eV, or by 0.3 for an early metal's d and 0.7 for a metal's p."}, "notes": ["Our DFT code projects the states on free atoms' orbitals, made orthogonal by Löwdin's method, and our own script averages over energy, so counts and shares are approximate.", "A shell's centre is the mean energy of the middle 80% of its filled states, over all its element's atoms, and its marks are the means around their 10% and 90% points. Its count includes its share of the bonds, so a formally empty shell has one too.", "Energies are from the Fermi level, and states are counted down to −17 eV. A shell may have gaps between its marks, so its centre is a mean and needn't be a level. Weight in a distant band can pull a mark far out, and the centre too.", "Densities of states are of both spins, and are converged to about 5%, except beside narrow peaks and in dips. Those at the Fermi level are averaged over about 0.1 eV, so beside a steep edge they take in its tail.", "The rest of the states lies in shells that aren't named, such as most elements' outer s, or in no orbital, as between the atoms. Most metals' empty p shells aren't projected on, so their neighbours' counts and shares take in part of that weight.", "The remaining notes are on the crystal's structure and ground state.", "r²SCAN's large moments on V made several metals' volumes over 5% too large in our tests."], "caution": "The crystal's structure or ground state is in some doubt; see the notes after the results.", "structure": {"cell": {"a": 8.51, "c": 3.649}, "sites": [["V", "8i", 0.3244, 0, 0], ["Ga", "2a", 0, 0, 0], ["Al", "8h", 0.3313, 0.3313, 0]], "relaxed_in": "r²SCAN", "starting_structure": "a calculated one from the Alexandria database"}, "values": {"filled_shells": {"V 3d": {"electrons_per_atom": 4.0, "centre_eV": -1.89, "lower_mark_eV": -3.9, "upper_mark_eV": -0.7}, "Ga 4s": {"electrons_per_atom": 1.0, "centre_eV": -7.48, "lower_mark_eV": -10.9, "upper_mark_eV": -3.2}, "Ga 4p": {"electrons_per_atom": 2.4, "centre_eV": -4.41, "lower_mark_eV": -8.6, "upper_mark_eV": -1.3}, "Al 3p": {"electrons_per_atom": 2.3, "centre_eV": -4.13, "lower_mark_eV": -8.4, "upper_mark_eV": -1.3}}, "states_at_the_fermi_level_per_eV_per_atom": 0.35, "mean_states_per_eV_per_atom_in_ranges_from_the_fermi_level": {"−1.5 to 0 eV": 0.58, "−0.3 to 0 eV": 0.33, "0 to 0.3 eV": 0.45, "0 to 1.5 eV": 0.91}, "shares_at_the_fermi_level_percent": {"V 3d": 68, "Al 3p": 18, "Ga 4p": 6, "Ga 4s": 1, "the rest": 8}, "states_at_the_fermi_level_per_eV_per_atom_of_its_element": {"V 3d": 0.53, "Ga 4s": 0.026, "Ga 4p": 0.18, "Al 3p": 0.14}}, "ground_state": {"method": "r²SCAN", "program": "our DFT code", "energy_above_hull_meV_per_atom": 105, "magnetic_order": "antiferromagnetic"}, "notes_on_the_results": {"notes": ["Within 1.5 eV of the Fermi level the density of states, per eV and atom and averaged over about 0.1 eV, is highest (1.25) at +1.15 eV. Within 1.5 eV of the Fermi level it is lowest (0.32) at −0.10 eV.", "The remaining notes are on the crystal's structure and ground state.", "Only some starts reach its moments, and DFT often gives such a metal moments that the real one lacks, so this one's may not be real."]}, "run_times": {"this_property": ["Our DFT code, r²SCAN single point with density of states (9 atoms, 11×11×11 k-mesh, 20×20×20 k-mesh for the density of states, spin-polarised): 64 s on 16 vCPUs (AMD EPYC)."]}}